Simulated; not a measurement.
{"formula": "Co", "space_group": "P6_3/mmc", "property": "the thermal expansion, the Grüneisen parameter, and the volume and bulk modulus when warm", "method": {"name": "quasi-harmonic phonons, starting from the crystal as relaxed in r²SCAN", "program": "The DFT code; the learned potential PET-OMat", "settings": {"functional": "r2SCAN", "axes": false}, "run_in": "r²SCAN", "by_quantity": ["bulk modulus: r²SCAN, Reuss's bound at 300 K", "Grüneisen parameter: r²SCAN, quasi-harmonic to first order, at 300 K", "heat capacity: r²SCAN, quasi-harmonic to first order, at constant pressure, with the electrons' part, if any, at 300 K", "linear thermal expansion: r²SCAN, quasi-harmonic to first order, at 300 K; a mean over directions", "mean linear thermal expansion: r²SCAN, quasi-harmonic to first order; a mean over directions"], "in_general": "Phonons at a few wavevectors are calculated with the crystal pulled and pushed, after relaxing it in the chosen functional. Grüneisen's relation gives the expansion, at the volume of 0 K. Further anharmonicity and magnetic disorder are left out. For 50 simple crystals at 300 K, PBEsol and r²SCAN were typically 5–10% off measurement, and one time in ten a quarter off (Adachi, 2009; Corruccini and Gniewek, 1961; others). The DFT code gives the forces and stresses. Our own scripts take the compliance and the phonons by finite differences, and sum over the modes. Learned potentials, on structures that they relaxed, usually guide the choice of wavevectors and swelling.", "caveats": ["Learned potentials only chose its wavevectors and screened its stability.", "Here the full approximation takes each frequency as a straight line in the strain. In our test on seven cubic crystals, a fifth to a third of its rise over the first-order value came from that simplification.", "This first-order formula was chosen here over the full quasi-harmonic one because it matched measured expansions better, and this crystal may have been among those compared."]}, "caution": "Some of these results are doubtful; see the notes after them.", "values": {"mean_linear_thermal_expansion_at_300_K_by_r²SCAN_in_10⁻⁶/K": 16.3, "mean_linear_thermal_expansion_from_300_to_1000_K_by_r²SCAN_in_10⁻⁶/K": 17.4, "mean_Grüneisen_parameter_at_300_K_by_r²SCAN": 2.96, "thermal_pressure_coefficient_at_300_K_by_r²SCAN_in_MPa/K": 10.91, "Reuss_bulk_modulus_at_300_K_by_r²SCAN_in_GPa": "213.4 (and 228.8 at 0 K without vibrations)", "heat_capacity_at_constant_pressure_at_300_K_by_r²SCAN_in_J/(K·mol_of_atoms)": 24.8, "volume_at_300_K_with_vibrations_by_r²SCAN_in_Å³_per_atom": "10.8 (and 10.62 without them)", "mean_linear_thermal_expansion_at_300_K_in_the_full_quasi-harmonic_approximation_by_r²SCAN_in_10⁻⁶/K": 19.0, "share_of_the_positive_part_of_the_expansion_at_300_K_that_modes_with_a_negative_Grüneisen_parameter_cancel_by_r²SCAN_in_%": 0}, "structure": {"cell": {"a": 2.471, "c": 4.018}, "sites": [["Co", "2c", "1/3", "2/3", 0.25]], "relaxed_in": "r²SCAN", "starting_structure": "a measured one from the Crystallography Open Database"}, "notes_on_the_results": {"notes": ["Thermal expansion, quasi-harmonic to first order, in the DFT code with r²SCAN. The phonons are frozen waves at 14 special wavevectors, in supercells of up to 12 atoms, with the crystal pulled and pushed by up to 0.8%. As a check, a set that samples the zone more coarsely (4 special wavevectors, in supercells of up to 8 atoms) gives a mean coefficient of 15.4 × 10⁻⁶/K and a mean Grüneisen parameter of 2.79. Both sets were chosen by the learned potential PET-OMat, which gives 20.8 × 10⁻⁶/K for the mean coefficient, on a structure that the potential relaxed and DFT didn't.", "At 300 K the mean linear coefficient is 16.3 × 10⁻⁶/K. The mean coefficient is 10.2 at 100 K, 15.0 at 200 K, 16.9 at 400 K, 17.2 at 500 K, 17.5 at 700 K and 17.8 at 1000 K, and averages 17.4 from 300 to 1000 K. By 1300 K its mean length has changed by over 1.7%, beyond which this first-order theory isn't trusted. At face value, and if the crystal stays solid, it gives 18.1 at 1300 K. The modes and the stiffness are kept as at 0 K, so a real crystal's coefficient usually rises further when hot.", "At 300 K the coefficient is the mean Grüneisen parameter, 2.96, times the heat capacity, 3.68 J/(K cm³), over three times the bulk modulus, 222.6 GPa by Reuss's bound, all at the volume that zero-point motion gives at 0 K. The first two multiply to the thermal pressure coefficient, by which the pressure rises at fixed volume: 10.91 MPa/K. The full quasi-harmonic approximation, which lets the crystal soften as it swells, gives 19.0 × 10⁻⁶/K, which is no surer. Here the full approximation takes each frequency as a straight line in the strain. In our test on seven cubic crystals, a fifth to a third of its rise over the first-order value came from that simplification.", "The lowest third of the modes, at 127 cm⁻¹ on average, have a Grüneisen parameter of 3.37, and add 6.3 × 10⁻⁶/K to the mean coefficient. For the middle third (188 cm⁻¹) those are 2.96 and 5.3, and for the highest (254 cm⁻¹) 2.63 and 4.5. In the coarser set of wavevectors the parameters differ from these by up to 0.44, and the frequencies by up to 4%. The electrons add 0.2 × 10⁻⁶/K to the mean coefficient. No mode at these wavevectors has a negative Grüneisen parameter.", "Zero-point motion changes the static crystal's volume by +0.68%, and warming to 300 K by a further +1.00%, which makes 10.80 Å³ per atom. That takes the bulk modulus from the static crystal's 228.8 GPa to 213.4. The heat capacity at 300 K is 23.7 J/(K·mol of atoms) at constant volume, and 24.8 at constant pressure. Of each, 0.6 is the electrons'.", "The calculated modes' frequencies follow, in cm⁻¹ at the volume of 0 K, with each one's Grüneisen parameter under an even pressure in brackets. At q = (0, 0, 1/6), which stands for 1.9% of the zone: 2 × 40 (2.41), 88 (2.31), 2 × 115 (3.76), 151 (15). At A, which stands for 0.9% of the zone: 4 × 93 (3.30), 2 × 224 (2.81). At q = (1/6, 0, 1/6), which stands for 11.1% of the zone: 82 (2.60), 89 (2.39), 134 (3.32), 161 (2.45), 179 (2.83), 196 (5.90). At q = (1/6, 0, 1/2), which stands for 5.6% of the zone: 2 × 122 (2.73), 2 × 154 (2.34), 2 × 226 (2.77). At q = (1/3, 0, 1/6), which stands for 11.1% of the zone: 132 (2.42), 135 (2.36), 162 (3.33), 220 (2.96), 242 (2.54), 261 (2.55). At q = (1/3, 0, 1/2), which stands for 5.6% of the zone: 2 × 160 (2.90), 2 × 165 (3.17), 2 × 261 (2.85). At q = (1/2, 0, 1/6), which stands for 5.6% of the zone: 149 (1.94), 156 (2.71), 177 (3.36), 225 (2.33), 273 (2.56), 289 (2.37). At L, which stands for 2.8% of the zone: 2 × 147 (3.94), 2 × 175 (2.49), 2 × 283 (2.59). At q = (1/6, 1/6, 1/6), which stands for 11.1% of the zone: 112 (3.04), 137 (2.58), 172 (3.15), 210 (3.28), 230 (2.32), 233 (3.07). At q = (1/6, 1/6, 1/2), which stands for 5.6% of the zone: 2 × 146 (3.08), 2 × 180 (2.53), 2 × 243 (2.90). At q = (1/3, 1/6, 1/6), which stands for 22.2% of the zone: 146 (2.69), 178 (2.43), 200 (2.77), 219 (2.64), 262 (2.52), 276 (2.43). At q = (1/3, 1/6, 1/2), which stands for 11.1% of the zone: 2 × 120 (5.15), 2 × 204 (2.61), 2 × 272 (2.63). At q = (1/3, 1/3, 1/6), which stands for 3.7% of the zone: 2 × 181 (2.52), 207 (3.21), 250 (2.96), 2 × 265 (2.31). At H, which stands for 1.9% of the zone: 2 × 71 (16), 2 × 239 (2.80), 2 × 272 (2.47). Here q is in the reciprocal axes of the conventional cell.", "In DFT the crystal is stable at the wavevectors that were calculated, near the volume that zero-point motion gives it, and hasn't been tested elsewhere. The electrons are smeared by 0.25 eV, which can hide an instability that comes from states near the Fermi level. The crystal is stable throughout the zone in the learned potential PET-OMat, on a structure that the potential relaxed and DFT didn't. Left out are defects, melting and other changes of phase, and any anharmonicity beyond the modes' shift with strain. The spins keep their order at 0 K, so what its loss does to the volume, which makes Invar and other magnets shrink, is left out too. In our test the first-order coefficient in plain r²SCAN was 15% too low for Ti, and 11% for Cu."], "on_the_method": {"caveats": ["The crystal is stable throughout the zone in the learned potential PET-OMat, on a structure that the potential relaxed and DFT didn't. Left out are defects, melting and other changes of phase, and any anharmonicity beyond the modes' shift with strain. The spins keep their order at 0 K, so what its loss does to the volume, which makes Invar and other magnets shrink, is left out too. In our test the first-order coefficient in plain r²SCAN was 15% too low for Ti, and 11% for Cu."]}}, "run_times": {"this_calculation": ["The learned potential PET-OMat, relaxation, and quasi-harmonic phonons in supercells (2-atom unit cell): 10 s on 4 vCPUs (Intel Xeon).", "r²SCAN single point, 12 runs (spin-polarised): from 12 s (2 atoms, 12,393 k-points) to 46 s (4 atoms, 676 k-points) on 4 vCPUs, summing to 5.3 min.", "r²SCAN single point, 48 runs (spin-polarised): from 14 s (8 atoms, 308 k-points) to 2.0 min (12 atoms, 245 k-points) on 16 vCPUs, summing to 25 min.", "Together these used 6.9 vCPU-hours."]}}